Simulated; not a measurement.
{"material": "amorphous La₆₁Si₃₀Hf₉ oxynitride with 38% N", "family": "amorphous high-κ oxides", "design": {"base": "La", "second": "Hf", "second_percent": 9, "third": "Si", "third_percent": 30, "fourth": null, "fourth_percent": 0, "nitrogen": 38}, "nominal_atomic_percent": {"Hf": 3.71, "La": 25.16, "N": 22.33, "O": 36.43, "Si": 12.37}, "method": "One cell of this glass, which learned potentials quenched from the melt and DFT then relaxed. One cell's values scatter about the glass's. Springs kept the hot anions from pairing. So fast a quench leaves more disorder than a real glass has, and the composition may really crystallise or unmix. VASP then calculated the cells in r²SCAN+rVV10 at one k-point, without spin. A cell counts as relaxed if no force is over 0.15 eV/Å. A learned potential proposes how the ions follow a strain or a field, and directions in which it slides are pinned. That can leave one cell's modulus a fifth too high. The moduli are Voigt's averages, an upper bound. Neighbours are counted within 1.32 times the cation's usual distance to its three nearest anions, and their means are over the cations. The mean bond length averages each kind of bond's median. The formation energy is from the elements' crystals and molecules, whose runs had their own cutoff and k-meshes, with no correction. The electrons' responses are plain r²SCAN's. The spectrum is of independent electrons on a finer mesh, with the empty bands raised by HSE06's shift. Tauc's line is fitted where α is 30,000 to 200,000 per cm, and no gap is given where it ends well below the cells' lowest transitions. The index is at 633 nm, from ε∞ in a finite field, with that spectrum's dispersion.", "check_against_measurements": {"summary": "Against measurements on dense films and bulk glasses of oxides and oxynitrides, this method's mean error, and its root-mean-square error in a change, were: density 1% low and 5% (45 cases); Young's modulus 18% low and 21% (29 cases); index 1% high and 3% (34 cases); dielectric constant κ 3% low and 37% (76 cases); Tauc gap 13% low and 23% (31 cases, and 1 with no value). Over amorphous materials of all sorts, they were 1% high and 2% for 50 bond lengths, and 1% high and 13% for 53 coordination numbers. No formation energy or thermal conductivity was compared.", "properties": {"density": {"bar": "met", "least_change_taken_as_resolved": "12%"}, "Young's modulus": {"bar": "missed, with an error in a change of 21% (23% among films), against a bar of 11% and 64% for predicting no change", "least_change_taken_as_resolved": "26%"}, "refractive index": {"bar": "missed, with an error in a change of 4.1% among films, against a bar of 3.5% and 19% for predicting no change", "least_change_taken_as_resolved": "7%"}, "dielectric constant κ": {"bar": "missed, with an error in a change of 37% (45% among films), against a bar of 15% and 90% for predicting no change", "least_change_taken_as_resolved": "57%"}, "Tauc gap": {"bar": "missed, with an error in a change of 23%, against a bar of 9% and 39% for predicting no change", "least_change_taken_as_resolved": "26%"}, "mean bond length": {"bar": "missed, with an error in a change of 2.7% among films, against a bar of 2% and 22% for predicting no change", "least_change_taken_as_resolved": "4%"}, "mean coordination number": {"bar": "missed, with an error in a change of 13% (15% among films), against a bar of 10% and 69% for predicting no change", "least_change_taken_as_resolved": "17%"}}}, "known_limit": "In the comparison with measurements, five of nine films with much La or Zr had a calculated κ of 1.6 to 1.8 times the measured one, though two of LaLuO₃ had a third too little. So a rise in κ that comes from adding either may not be real.", "atoms_in_the_cell": {"Hf": 4, "La": 24, "N": 22, "O": 35, "Si": 12}, "density_g_per_cm3": 5.734, "youngs_modulus_gpa": 64.172, "mean_coordination": 5.725, "mean_bond_length_angstrom": 2.337, "formation_energy_ev_per_atom": -2.707, "static_dielectric_constant": 22.703, "refractive_index": 2.151, "tauc_gap_ev": 3.522, "bulk_modulus_gpa": 73.744, "shear_modulus_gpa": 23.68, "electronic_dielectric_constant": 4.414, "hse06_gap_between_levels_at_gamma_ev": 3.267, "failures": [], "structure_from_the_learned_potential": {"cubic_cell_side_angstrom": 11.515, "positions_angstrom": {"Hf": [[9.071, 7.114, 10.318], [1.39, 0.95, 9.588], [5.938, 6.931, 7.118], [10.408, 10.046, 10.832]], "La": [[2.731, 7.949, 8.212], [2.424, 2.08, 1.219], [10.277, 1.608, 0.238], [6.581, 0.043, 0.244], [3.35, 10.013, 0.042], [7.691, 3.939, 1.608], [11.376, 3.949, 3.424], [8.845, 5.076, 7.599], [6.078, 5.631, 10.271], [2.993, 1.86, 5.567], [6.631, 3.051, 6.0], [0.258, 5.081, 11.271], [3.483, 4.006, 8.379], [11.327, 7.1, 5.765], [11.423, 0.001, 3.338], [8.664, 0.154, 8.474], [9.564, 7.148, 2.102], [0.705, 10.731, 7.016], [3.702, 5.0, 2.998], [11.491, 3.184, 7.059], [1.223, 8.123, 2.762], [5.95, 7.673, 1.737], [4.53, 0.439, 8.666], [8.456, 9.683, 4.768]], "N": [[7.503, 6.927, 8.621], [7.293, 11.02, 2.623], [8.994, 2.18, 6.863], [4.414, 8.187, 6.305], [7.714, 6.598, 0.287], [11.41, 1.595, 5.407], [0.968, 8.572, 7.048], [5.172, 9.798, 1.616], [6.846, 5.644, 5.829], [10.432, 8.056, 0.04], [1.978, 1.977, 7.937], [6.099, 9.602, 4.529], [5.007, 6.913, 3.885], [2.451, 6.604, 4.699], [4.5, 0.144, 3.576], [6.909, 9.055, 7.046], [3.13, 9.054, 3.842], [6.789, 1.21, 9.397], [11.055, 0.019, 9.402], [6.617, 2.053, 3.696], [9.104, 0.682, 4.24], [10.105, 5.506, 9.625]], "O": [[7.692, 7.127, 3.549], [4.961, 3.231, 9.942], [9.981, 4.606, 1.512], [3.735, 7.804, 10.619], [8.502, 1.734, 1.772], [10.62, 9.065, 3.604], [3.878, 2.692, 3.44], [11.355, 6.345, 3.341], [4.676, 6.132, 8.401], [1.762, 5.551, 7.197], [6.905, 3.92, 8.419], [1.745, 4.221, 1.851], [0.16, 1.928, 2.127], [5.111, 1.76, 1.37], [2.506, 5.456, 10.34], [2.004, 6.969, 0.928], [9.803, 11.068, 6.434], [8.781, 11.135, 10.97], [1.623, 3.975, 5.072], [4.446, 5.891, 0.724], [2.174, 10.943, 2.211], [3.912, 4.568, 5.944], [7.32, 3.502, 10.928], [0.727, 2.584, 10.827], [10.472, 4.915, 5.888], [11.162, 11.034, 0.827], [4.778, 2.254, 6.988], [2.302, 10.599, 8.901], [9.039, 9.033, 9.092], [2.017, 11.341, 4.76], [5.113, 10.509, 10.34], [2.89, 0.779, 10.925], [9.259, 7.805, 6.69], [4.783, 10.888, 6.677], [6.316, 4.901, 3.187]], "Si": [[3.037, 10.711, 3.61], [6.545, 2.825, 9.628], [3.779, 7.764, 4.73], [5.11, 1.672, 2.996], [8.216, 8.311, 7.842], [7.874, 1.001, 3.152], [6.516, 6.155, 4.246], [9.773, 1.145, 5.73], [5.511, 9.575, 6.109], [2.453, 5.252, 5.743], [3.153, 6.51, 11.4], [5.744, 10.462, 3.114]]}}, "structure_relaxed_by_dft": {"cubic_cell_side_angstrom": 11.501, "positions_angstrom": {"Hf": [[9.075, 7.088, 10.262], [1.361, 0.935, 9.602], [5.95, 6.925, 7.11], [10.395, 10.014, 10.743]], "La": [[2.737, 8.021, 8.23], [2.411, 2.089, 1.209], [10.243, 1.585, 0.22], [6.565, 0.047, 0.248], [3.319, 9.97, 0.056], [7.697, 3.998, 1.588], [11.361, 3.952, 3.43], [8.814, 4.986, 7.575], [6.038, 5.688, 10.266], [2.964, 1.795, 5.565], [6.54, 3.086, 5.925], [0.269, 5.095, 11.262], [3.47, 4.022, 8.359], [11.321, 7.045, 5.796], [11.41, 11.479, 3.288], [8.599, 0.164, 8.444], [9.587, 7.199, 2.084], [0.659, 10.731, 7.002], [3.72, 4.975, 3.026], [11.498, 3.168, 7.073], [1.257, 8.083, 2.819], [5.921, 7.686, 1.717], [4.502, 0.469, 8.703], [8.454, 9.664, 4.77]], "N": [[7.537, 6.922, 8.584], [7.276, 11.002, 2.627], [8.945, 2.194, 6.823], [4.427, 8.184, 6.318], [7.714, 6.607, 0.269], [11.424, 1.563, 5.442], [1.012, 8.563, 6.998], [5.154, 9.783, 1.634], [6.896, 5.665, 5.831], [10.462, 8.018, 11.482], [1.995, 1.917, 7.947], [6.091, 9.617, 4.566], [5.033, 6.9, 3.891], [2.469, 6.594, 4.707], [4.483, 0.128, 3.59], [6.902, 9.117, 7.093], [3.156, 9.02, 3.839], [6.769, 1.228, 9.421], [10.987, 0.072, 9.342], [6.596, 2.025, 3.694], [9.132, 0.722, 4.186], [10.095, 5.469, 9.575]], "O": [[7.7, 7.115, 3.509], [4.886, 3.2, 9.927], [9.988, 4.614, 1.514], [3.957, 7.742, 10.677], [8.439, 1.746, 1.724], [10.586, 9.088, 3.583], [3.861, 2.672, 3.465], [11.34, 6.337, 3.38], [4.682, 6.135, 8.378], [1.73, 5.496, 7.181], [6.823, 3.926, 8.403], [1.753, 4.253, 1.839], [0.168, 1.929, 2.12], [5.064, 1.728, 1.374], [2.51, 5.507, 10.32], [2.056, 7.093, 0.9], [9.762, 11.064, 6.398], [8.76, 11.078, 10.962], [1.661, 3.953, 5.046], [4.428, 5.791, 0.785], [2.169, 10.89, 2.2], [3.941, 4.585, 5.951], [7.243, 3.551, 10.921], [0.723, 2.581, 10.791], [10.462, 4.859, 5.86], [11.171, 11.022, 0.758], [4.755, 2.244, 6.964], [2.224, 10.494, 8.982], [9.08, 9.033, 9.064], [1.991, 11.288, 4.736], [5.087, 10.485, 10.329], [2.876, 0.749, 10.925], [9.261, 7.894, 6.624], [4.704, 10.871, 6.712], [6.33, 4.841, 3.247]], "Si": [[3.04, 10.671, 3.6], [6.485, 2.842, 9.629], [3.806, 7.746, 4.74], [5.088, 1.649, 3.002], [8.222, 8.331, 7.818], [7.863, 1.006, 3.133], [6.536, 6.149, 4.242], [9.757, 1.161, 5.703], [5.5, 9.588, 6.143], [2.463, 5.238, 5.734], [3.201, 6.503, 11.416], [5.737, 10.442, 3.135]]}}, "run_times": ["melt and quench on the learned potential PET-MAD-S 1.6 (with VASP's single points, to correct its pressure), 6 runs (97 atoms): 5,266 to 13,227 s each on 4 vCPUs (AMD EPYC).", "r²SCAN+rVV10 relaxation in VASP, 6 runs (97 atoms): 491 to 2,098 s each on 16 vCPUs (AMD EPYC, Intel Xeon).", "r²SCAN response to a field in VASP, 4 runs (97 atoms): 1,805 to 3,263 s each on 16 vCPUs (AMD EPYC, Intel Xeon).", "r²SCAN+rVV10 force constants in VASP, 4 runs (97 atoms): 1,004 to 1,529 s each on 16 vCPUs (AMD EPYC, Intel Xeon).", "r²SCAN+rVV10 elastic constants in VASP, 6 runs (97 atoms): 1,592 to 3,201 s each on 16 vCPUs (AMD EPYC, Intel Xeon).", "HSE06 levels in VASP, 4 runs (97 atoms): 338 to 536 s each on 16 vCPUs (AMD EPYC, Intel Xeon).", "r²SCAN optical spectrum in VASP, 4 runs (97 atoms): 888 to 1,600 s each on 16 vCPUs (AMD EPYC, Intel Xeon)."]}